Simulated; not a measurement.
{"formula": "La4SiO8", "space_group": "Pnma", "property": "point defect", "of": {"defect": "P on Si's site"}, "method": {"name": "DD-RSH-CAM supercell at one k-point, with the atoms held where r²SCAN left them after a search in PBEsol, and corrected for its size", "program": "VASP 6.6.1, with our DFT code for the band gap and the permittivities, and pydefect 0.10.1 for the correction", "known_error": "Seventeen donors' levels were 0.19 eV from measured ones on average, but the six deeper than 0.1 eV were 0.4 off and the worst 1.7."}, "notes": ["Charges from +1 to −1 were calculated, in a supercell of 104 atoms whose images lie 9.6 Å apart. There, at one mean-value k-point, away from Γ, VASP relaxed twelve defect structures with PBEsol, and then, with r²SCAN, the best at each charge that the defect held. A relaxation stops, often at its first step in the second functional, once it is predicted to gain under 4 meV more in the first or 8 meV in the second, and that gain is counted. One that runs out of steps may have up to 50 meV left. The size correction (after Kumagai and Oba) uses a static permittivity of 15.2 to 19.7 by axis.", "VASP then ran DD-RSH-CAM on four of the defect's structures and on the perfect cell, with the atoms held. Those are the states that were stable in r²SCAN or might become so, and the hybrid hasn't tested any other charge. The valence-band top is the perfect cell's highest level, moved by r²SCAN's step from its k-point to the true top, and the gap of 7.1 eV is DD-RSH-CAM's by our DFT code. DD-RSH-CAM's share of exact exchange falls from 100% at short range to 26% at long range, which is the inverse of the crystal's electronic permittivity, and is half way between at 0.3 Å.", "Only the nearest neighbours are listed, so longer bonds may be left out.", "In our tests on nine oxides of Zn, Cd or main-group metals, DD-RSH-CAM's gap was always wider than the measured one, by 0.7 eV on average. So this gap may be too wide, and levels may lie nearer one edge or both than is given.", "The remaining notes are on the crystal's structure and ground state.", "The gap in r²SCAN is typically 20 to 30% too narrow, by our tests."], "caution": "Some of these results are doubtful; see the notes after them.", "structure": {"cell": {"a": 18.127, "b": 7.642, "c": 5.795}, "sites": [["La", "4c", 0.0095, 0.25, 0.0124], ["La", "4c", 0.2185, 0.25, 0.0275], ["La", "8d", 0.1053, 0.0085, 0.514], ["Si", "4c", 0.3082, 0.25, 0.4927], ["O", "4c", 0.1166, 0.25, 0.2592], ["O", "4c", 0.1246, 0.25, 0.7688], ["O", "4c", 0.3386, 0.25, 0.7605], ["O", "4c", 0.3764, 0.25, 0.3014], ["O", "8d", 0.0043, 0.5148, 0.26], ["O", "8d", 0.2409, 0.5747, 0.9328]], "relaxed_in": "r²SCAN", "starting_structure": "a guess, made by putting other elements into another crystal's structure, and relaxing or resizing it with learned potentials"}, "values": {"host_band_gap_eV": 7.06, "stable_charges": [1, -1], "transition_levels": [{"charges": "+1/-1", "above_valence_band_eV": 5.62, "below_conduction_band_eV": 1.44}]}, "ground_state": {"method": "r²SCAN", "program": "our DFT code", "energy_above_hull_meV_per_atom": 0, "magnetic_order": "none"}, "notes_on_the_results": {"notes": ["As the Fermi level rises through the gap, the defect's charge goes from +1 to −1. (+1/−1) lies 5.62 eV above the valence-band top and 1.44 eV below the conduction-band bottom. It takes more than one electron at once (negative U), and there the charge 0 lies 0.38 eV higher.", "Counting from the valence-band top, the study from r²SCAN's energies, in HSE06's gap of 5.7 eV, has (+1/−1) at 4.31 eV. That puts (+1/−1) 1.39 eV below HSE06's conduction-band bottom.", "At a charge of +1, it has 4 O at 1.55 Å, where Si had 4 O at 1.65 Å. At a charge of −1, it has 3 O at 1.58 to 1.62 Å, where Si had 4 O at 1.65 Å (of which 1 O is now 3.32 Å away), and lies 1.0 Å off the site, and one O atom has moved 0.7 Å away from the defect's site.", "At a charge of −1, DD-RSH-CAM leaves a force of 0.8 eV/Å, net of any in the perfect cell, on an atom, so that state might gain up to some tenths of an eV by relaxing.", "Much of the conduction-band bottom lies on La, whose 4f levels r²SCAN misplaces, so the defect's levels are less sure than usual."]}, "run_times": {"this_property": ["Our DFT code, r²SCAN DFPT permittivity and Born charges with their ground state (52 atoms, 12 k-points, further k-points of its own for the field's response): 57 s on 16 vCPUs (AMD EPYC).", "Our DFT code, RPA@r²SCAN dielectric matrix at one q-point with its ground state (52 atoms, 2 k-points, 3,349 empty bands, 100 eV screening cutoff): 6.5 min on 16 vCPUs (Intel Xeon).", "Our DFT code, DD-RSH-CAM single point (52 atoms, 8 k-points): 4.5 min on 32 vCPUs (Intel Xeon).", "Our DFT code, DD-RSH-CAM's screened stand-in single point with band energies (52 atoms, 8 k-points, bands at 2 k-points): 8.8 min on 32 vCPUs (Intel Xeon).", "Our DFT code, r²SCAN single point (52 atoms, 12 k-points): 14 s on 4 vCPUs (AMD EPYC).", "Our DFT code, HSE06 single point with band energies (52 atoms, 8 k-points, bands at 2 k-points): 5.4 min on 32 vCPUs (AMD EPYC).", "Our DFT code, r²SCAN single point with band energies (52 atoms, 30 k-points, bands at 4 k-points): 11 s on 16 vCPUs (AMD EPYC).", "Our DFT code, r²SCAN DFPT Γ-point phonons, permittivity and Born charges with their ground state (52 atoms, 12 k-points, further k-points of its own for the field's response): 3.9 min on 16 vCPUs (Intel Xeon).", "pydefect, finite-size charge corrections, 21 runs: 2 to 9 s each on 4 vCPUs, summing to 71 s.", "Its runs, timed or not, include those on the perfect crystal, and the semilocal search for the defect's structures."]}}